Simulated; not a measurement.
{"formula": "Ca3AgAl8", "space_group": "R3m", "property": "orbital make-up of the electronic states", "method": {"name": "r²SCAN, with Löwdin's projections of the states", "program": "our DFT code", "known_error": "In our tests on 61 crystals, our DFT code and VASP agreed within 0.05 eV on a centre and 1 point on a share nine times in ten, but another choice of orbitals often changes a share by 10 to 60% of itself, and typically moves a centre by 0.1 eV, or by 0.3 for an early metal's d and 0.7 for a metal's p."}, "notes": ["Our DFT code projects the states on free atoms' orbitals, made orthogonal by Löwdin's method, and our own script averages over energy, so counts and shares are approximate.", "A shell's centre is the mean energy of the middle 80% of its filled states, over all its element's atoms, and its marks are the means around their 10% and 90% points. Its count includes its share of the bonds, so a formally empty shell has one too.", "Energies are from the Fermi level, and states are counted down to −12 eV, or −17 for Al 3p. A shell may have gaps between its marks, so its centre is a mean and needn't be a level. Weight in a distant band can pull a mark far out, and the centre too.", "Densities of states are of both spins, and are converged to about 5%, except beside narrow peaks and in dips. Those at the Fermi level are averaged over about 0.1 eV, so beside a steep edge they take in its tail.", "The rest of the states lies in shells that aren't named, such as most elements' outer s, or in no orbital, as between the atoms. Most metals' empty p shells aren't projected on, so their neighbours' counts and shares take in part of that weight.", "The empty d shell of Ca is projected on for the shares, and not for the counts.", "The d shell of Ca is wide enough to take in part of the neighbours' states, so its weight at the Fermi level can be too high."], "values": {"filled_shells": {"Ag 4d": {"electrons_per_atom": 9.8, "centre_eV": -5.12, "lower_mark_eV": -5.5, "upper_mark_eV": -4.1}, "Al 3p": {"electrons_per_atom": 2.5, "centre_eV": -3.12, "lower_mark_eV": -7.1, "upper_mark_eV": -0.6}}, "states_at_the_fermi_level_per_eV_per_atom": 0.47, "mean_states_per_eV_per_atom_in_ranges_from_the_fermi_level": {"−1.5 to 0 eV": 0.41, "−0.3 to 0 eV": 0.43, "0 to 0.3 eV": 0.48, "0 to 1.5 eV": 0.44}, "shares_at_the_fermi_level_percent": {"Al 3p": 55, "Ca 3d": 22, "Ag 4d": 2, "the rest": 22}, "states_at_the_fermi_level_per_eV_per_atom_of_its_element": {"Ca 3d": 0.41, "Ag 4d": 0.092, "Al 3p": 0.39}}, "structure": {"cell": {"a": 5.599, "c": 27.18}, "sites": [["Ca", "3a", 0, 0, 0], ["Ca", "3a", 0, 0, 0.1273], ["Ca", "3a", 0, 0, 0.5069], ["Ag", "3a", 0, 0, 0.6465], ["Al", "3a", 0, 0, 0.3148], ["Al", "3a", 0, 0, 0.8139], ["Al", "9b", 0.1644, 0.8356, 0.3979], ["Al", "9b", 0.1673, 0.8327, 0.8982]], "relaxed_in": "r²SCAN", "starting_structure": "a calculated one from the Alexandria database"}, "ground_state": {"method": "r²SCAN", "program": "our DFT code", "energy_above_hull_meV_per_atom": 108, "magnetic_order": "none"}, "notes_on_the_results": {"notes": ["Within 1.5 eV of the Fermi level the density of states, per eV and atom and averaged over about 0.1 eV, is highest (0.52) at −0.35 eV. Within 1.5 eV of the Fermi level it is lowest (0.28) at −0.90 eV."]}, "run_times": {"this_property": ["Our DFT code, r²SCAN single point with density of states, 2 runs (12 atoms, 8×8×8 k-mesh, 14×14×14 k-mesh for the density of states): 42 to 47 s each on 16 vCPUs (Intel Xeon).", "Of these, the runs added for the analysis of the shells (methods run: r²SCAN) used 13 vCPU-minutes.", "Of these, the runs added for the analysis of the Fermi level (methods run: r²SCAN) used 11 vCPU-minutes.", "A calculation may also rest on runs that weren't added for it."]}}